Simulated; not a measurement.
{"material": "amorphous Si₅₉H₃₆O₅ at 1.807 g/cm³", "family": "covalent amorphous films", "design": {"base": "Si", "second": "O", "second_percent": 5, "third": "H", "third_percent": 36, "fourth": null, "fourth_percent": 0, "packing": 84}, "nominal_atomic_percent": {"H": 36.0, "O": 5.0, "Si": 59.0}, "method": "Learned potentials (NEPs) cooled 6 melts of about 133 atoms (starting temperature 2200 to 2600 K) at 4.8 to 80 K/ps, at the design's density. Of several coolings of each, the amorphous one of lowest energy was annealed by the learned potential PET-MAD. The amorphous ones were 6 from NEP89. r²SCAN+rVV10 then relaxed each glass's atoms at 0 K. Springs hindered gas molecules from forming while it was hot, and O from bonding to C or H. The density is an input. So fast a quench leaves far more dangling bonds than a real film has, and the composition may really crystallise or unmix. VASP then calculated the cells in r²SCAN+rVV10 at one k-point, without spin. A cell counts as relaxed if no force is over 0.15 eV/Å. A learned potential proposes how the ions follow a strain or a field, and directions in which it slides are pinned. That can leave one cell's modulus a fifth too high. The moduli are Voigt's averages, an upper bound. Neighbours are counted within 0.4 Å of the sum of their covalent radii but not across four-membered rings, and their means are over the atoms other than hydrogen. The mean bond length averages each kind of bond's median, and leaves out bonds to hydrogen. The formation energy is from the elements' crystals and molecules, whose runs had their own cutoff and k-meshes, with no correction. The electrons' responses are plain r²SCAN's. The spectrum is of independent electrons on a finer mesh, with the empty bands raised by HSE06's shift. The index is at 633 nm, from ε∞ in a finite field, with that spectrum's dispersion. A defect's absorption can pull a cell's index below √ε∞.", "check_against_measurements": {"summary": "Against measurements on deposited films, at their measured densities, this method's mean error, and its root-mean-square error in a change, were: Young's modulus 15% high and 31% (9 cases, and 4 with no value); index 31% high and 76% (10 cases, and 7 with no value); dielectric constant κ 4% low and 23% (13 cases, and 1 with no value). Over amorphous materials of all sorts, they were 1% high and 2% for 50 bond lengths, and 1% high and 13% for 53 coordination numbers. The index did no better than predicting no change. No formation energy or thermal conductivity was compared.", "properties": {"Young's modulus": {"bar": "missed, with an error in a change of 31%, against a bar of 22% and 143% for predicting no change", "least_change_taken_as_resolved": "37%"}, "dielectric constant κ": {"bar": "missed, with an error in a change of 23%, against a bar of 15% and 40% for predicting no change", "least_change_taken_as_resolved": "27%"}, "mean bond length": {"bar": "missed, with an error in a change of 2.7% among films, against a bar of 2% and 22% for predicting no change", "least_change_taken_as_resolved": "4%"}, "mean coordination number": {"bar": "missed, with an error in a change of 13% (15% among films), against a bar of 10% and 69% for predicting no change", "least_change_taken_as_resolved": "17%"}}, "failed": {"refractive index": "an error in a change of 76%, against a bar of 3.5% and 18% for predicting no change"}}, "caution": "Some of these results are doubtful; see the notes after them.", "density_g_per_cm3": {"mean": 1.807, "standard_error": 0.0, "cells": 6}, "youngs_modulus_gpa": {"mean": 49.517, "standard_error": 0.789, "cells": 6}, "refractive_index": {"mean": 2.902, "standard_error": 0.031, "cells": 4}, "static_dielectric_constant": {"mean": 8.675, "standard_error": 0.217, "cells": 4}, "mean_coordination": {"mean": 3.836, "standard_error": 0.004, "cells": 6}, "mean_bond_length_angstrom": {"mean": 2.281, "standard_error": 0.002, "cells": 6}, "formation_energy_ev_per_atom": {"mean": -0.047, "standard_error": 0.01, "cells": 6}, "pressure_gpa": {"mean": 0.777, "standard_error": 0.206, "cells": 6}, "reuss_lower_bound_on_youngs_modulus_gpa": 41.731, "neighbours": {"H": {"Si": {"number": 1.014, "median_distance_angstrom": 1.49}}, "O": {"Si": {"number": 2.025, "median_distance_angstrom": 1.638}}, "Si": {"H": {"number": 0.619, "median_distance_angstrom": 1.49}, "O": {"number": 0.172, "median_distance_angstrom": 1.638}, "Si": {"number": 3.199, "median_distance_angstrom": 2.35}}}, "notes_on_the_results": {"known_limit": "A later test found that the cells of amorphous Si₅₉H₃₆O₅ at 1.807 g/cm³ (a packing of 84) have partly unmixed. On average, Si is 80% of the atoms in a cell's richer half and 40% in the other, where a random mix would give about 66% and 52%. The means over the cells may therefore depend on their size, and needn't be a uniform film's. ", "remarks": ["HSE06's highest filled and lowest empty levels at Γ, which may be a defect's, lie 0.73, 0.90, 1.14, 1.31 eV apart in the cells. It puts the six levels on each side of the gap 0.44 eV further apart, on average, than r²SCAN does.", "The cells' own indices are 2.823, 2.964, 2.938, 2.885.", "These cells' mean spectrum absorbs at the index's wavelength (α is about 40,000 cm⁻¹), so that figure is the real part."]}, "run_times": ["melt and quenches on learned NEPs in LAMMPS, and an anneal on PET-MAD-S 1.6, 6 runs (132 to 134 atoms): 3,430 to 7,039 s each on 4 vCPUs (AMD EPYC, Intel Xeon).", "r²SCAN+rVV10 relaxation in VASP, 6 runs (132 to 134 atoms): 810 to 1,391 s each on 16 vCPUs (AMD EPYC, Intel Xeon).", "r²SCAN response to a field in VASP, 4 runs (132 to 134 atoms): 1,088 to 2,388 s each on 16 vCPUs (AMD EPYC, Intel Xeon).", "r²SCAN+rVV10 force constants in VASP, 4 runs (132 to 134 atoms): 1,002 to 1,865 s each on 16 vCPUs (AMD EPYC, Intel Xeon).", "r²SCAN+rVV10 elastic constants in VASP, 6 runs (132 to 134 atoms): 1,760 to 3,104 s each on 16 vCPUs (AMD EPYC, Intel Xeon).", "HSE06 levels in VASP, 4 runs (132 to 134 atoms): 326 to 645 s each on 16 vCPUs (AMD EPYC, Intel Xeon).", "r²SCAN optical spectrum in VASP, 4 runs (132 to 134 atoms): 923 to 1,863 s each on 16 vCPUs (AMD EPYC).", "r²SCAN response to a field in VASP (again, by damped steps, as the Born charges had missed their sum rule) (132 atoms): 5,858 s on 16 vCPUs (AMD EPYC)."]}